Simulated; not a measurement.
{"formula": "C32H34Cl4O6W2", "space_group": "P-1", "property": "refractive index and optical absorption", "method": {"name": "r²SCAN+rVV10 by independent particles, moved to HSE06's gap, without excitons, local fields, phonons or spin–orbit coupling", "program": "dft", "known_error": "In our tests on three crystals of molecules or rare-gas atoms the refractive index was 6 to 9% too high, partly because their relaxed cells are denser than the measured ones."}, "notes": ["If p, d or f levels of W form a band edge, spin–orbit coupling mixes them, which can brighten a weak or forbidden transition, though not one that parity forbids, and can shrink the spread between polarisations.", "The onsets rest on HSE06's gap, which is too narrow in such crystals, and leave out excitons, which lower a real edge and so take back much of that error, or reverse it. In our two tests, that gap lay 0.3 and 0.4 eV above the measured edge of absorption.", "Coordinates of k are in the reciprocal axes of the conventional cell.", "The remaining notes are on the crystal's structure and ground state.", "In a crystal of molecules, the gap in r²SCAN+rVV10 was typically 35 to 45% narrower than by G₀W₀ in our tests."], "caution": "Some of these results are doubtful; see the notes after them.", "structure": {"cell": {"a": 6.549, "b": 11.34, "c": 11.475, "alpha": 88.45, "beta": 84.5, "gamma": 85.25}, "sites": [["W", "2i", 0.0946, 0.2522, 0.2229], ["H", "2i", -0.0286, 0.1109, 0.7802], ["H", "2i", 0.1415, 0.7526, 0.1558], ["H", "2i", 0.1851, 0.3658, 0.4993], ["H", "2i", 0.252, 0.4873, 0.4083], ["H", "2i", 0.2031, 0.1603, 0.5108], ["H", "2i", 0.2989, 0.0304, 0.4366], ["H", "2i", 0.3139, 0.5385, 0.2194], ["H", "2i", 0.3327, 0.8055, 0.9898], ["H", "2i", 0.3752, 0.484, 0.077], ["H", "2i", 0.3584, 0.9933, 0.828], ["H", "2i", 0.4333, 0.9592, 0.2658], ["H", "2i", 0.4419, 0.4021, 0.4794], ["H", "2i", 0.4997, 0.3183, 0.9737], ["H", "2i", 0.3998, -0.0016, 0.1179], ["H", "2i", 0.4141, 0.1743, 0.9781], ["H", "2i", 0.4273, 0.5015, 0.8306], ["H", "2i", 0.4684, 0.1175, 0.5], ["C", "2i", 0.0139, 0.0432, 0.0371], ["C", "2i", 0.051, 0.7935, 0.2303], ["C", "2i", 0.0308, 0.6623, 0.9093], ["C", "2i", 0.042, 0.121, 0.1056], ["C", "2i", 0.0909, 0.8538, 0.6862], ["C", "2i", 0.0998, 0.6282, 0.6915], ["C", "2i", 0.3026, 0.3974, 0.435], ["C", "2i", 0.3307, 0.1209, 0.4528], ["C", "2i", 0.3457, 0.3173, 0.3331], ["C", "2i", 0.3616, 0.1908, 0.3417], ["C", "2i", 0.3949, 0.3513, 0.2129], ["C", "2i", 0.4146, 0.4747, 0.167], ["C", "2i", 0.4203, 0.146, 0.2273], ["C", "2i", 0.4379, 0.2451, 0.1469], ["C", "2i", 0.4752, 0.0204, 0.1944], ["C", "2i", 0.5079, 0.233, 0.0198], ["O", "2i", 0.0962, 0.6144, 0.9893], ["O", "2i", 0.1835, 0.9217, 0.6318], ["O", "2i", 0.2157, 0.5604, 0.6422], ["Cl", "2i", 0.1878, 0.7614, 0.3566], ["Cl", "2i", 0.1924, 0.2654, 0.7556]], "relaxed_in": "r²SCAN+rVV10", "starting_structure": "a measured one from the Crystallography Open Database"}, "values": {"refractive_index_at_long_wavelengths": 1.89, "electronic_permittivity": 3.57, "refractive_index_at_589_nm": 2.0, "refractive_index_at_589_nm_by_polarisation": {"nearly perpendicular to the bc plane": 1.82, "at 43° from c": 1.92, "at 41° from b": 2.24}, "birefringence_at_long_wavelengths": 0.268, "birefringence_at_589_nm": 0.412, "abbe_number": 8.0, "onset_of_direct_absorption_at_1_per_μm_eV": 3.06, "onset_above_band_gap_eV": 0.02, "onset_of_direct_absorption_at_10_per_μm_eV": 3.11, "direct_absorption_at_589_nm_per_μm": 0, "efficiency_of_an_ideal_solar_cell_0.5_μm_thick_by_direct_absorption_percent": 3.1}, "ground_state": {"method": "r²SCAN+rVV10", "program": "dft", "energy_above_hull_meV_per_atom": 262, "magnetic_order": "none"}, "notes_on_the_results": {"notes": ["Every transition is moved up by 0.68 eV, which makes the least direct gap 3.06 eV, as in HSE06. The band gap in HSE06 is 3.04 eV, and without phonons nothing is absorbed between the two.", "The transition across r²SCAN+rVV10's least direct gap, at the zone-boundary point k = (0.5, 0.5, 0.5), is weak: its Kane energy 2|p|²/m is 0.34 eV, as a mean over polarisations. The first transition at that point whose mean Kane energy is 1 eV or more lies 1.06 eV higher. But absorption is strong just above that gap, so the transition across the least direct gap doesn't describe the edge.", "Some polarisation reaches 1 per μm at 3.06 eV, but from 3.56 to 4.00 eV none does, and only at 4.10 eV do they all. The first polarisation lies at 22° from b and the last at 4° from a, 78° apart. In between, the strongest absorption falls back to 0.00 per μm, at 3.77 eV.", "Up to 10 eV, the mean ε₂, smoothed by 0.1 eV, has 6 peaks, of which the lowest in energy and the most prominent are 3.6 at 3.2 eV, 5.9 at 4.2 eV, 2.5 at 4.7 eV and 2.7 at 6.2 eV.", "Sunlight (AM1.5G) offers 1.7 mA/cm² above the band gap of 3.04 eV, of which a film 500 nm thick on a mirror, with no reflection at its front, absorbs 1.2. With only the radiative loss of a perfect absorber with that gap, a film's efficiency would be 3.1%.", "A weaker band lies below the main absorption, and the onset at 1 per μm may be either's."]}, "run_times": {"this_property": ["HSE06 single point with band energies (78 atoms, 8 k-points, bands at 4 k-points): 48 s on 32 vCPUs (Intel Xeon).", "r²SCAN+rVV10 single point with independent-particle optics (78 atoms, 24 k-points, 12-point k-mesh for the optics, 335 bands, k·p interpolation between the k-points): 85 s on 16 vCPUs (Intel Xeon).", "r²SCAN+rVV10 single point with independent-particle optics (78 atoms, 24 k-points, 1 k-point for the optics, 113 empty bands): 29 s on 16 vCPUs (AMD EPYC).", "Together these used 56 vCPU-minutes."]}}